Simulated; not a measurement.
{"formula": "CsCe2S6", "space_group": "Immm", "property": "a calculation that gave no result", "of": {"calculation": "magnetocrystalline anisotropy", "settings": {"functional": "r2SCAN", "self-consistent": false}}, "method": {"name": "magnetocrystalline anisotropy, for the crystal as relaxed in r²SCAN+rVV10", "program": "dft"}, "notes": ["The remaining notes are on the crystal's structure and ground state.", "r²SCAN leaves the 4f electron of trivalent Ce at the Fermi level, which can make an insulator a metal. A partly filled 4f shell has several states in r²SCAN, and a calculation can end in one that is up to 0.1 eV per atom above the lowest.", "r²SCAN+rVV10 can give a metal moments that are too large, or that the real one lacks, and can choose the wrong order."], "caution": "The crystal's structure or ground state is in some doubt; see the notes after the results.", "structure": {"cell": {"a": 4.092, "b": 5.42, "c": 23.216}, "sites": [["Cs", "2a", 0, 0, 0], ["Ce", "4i", 0, 0, 0.191], ["S", "4j", 0.5, 0, 0.2733], ["S", "8l", 0, 0.3072, 0.3841]], "relaxed_in": "r²SCAN+rVV10", "starting_structure": "a calculated one, made by putting other elements into a structure from the Materials Project or the Crystallography Open Database and relaxing it with the learned potential PET-OMat"}, "ground_state": {"method": "r²SCAN+rVV10", "program": "dft", "energy_above_hull_meV_per_atom": 15, "magnetic_order": "ferromagnetic", "kind_of_order_is_decided_in_this_method": false}, "notes_on_the_results": {"notes": ["The anisotropy is not settled, since the spins' response to spin–orbit coupling could not be solved.", "The remaining notes are on the crystal's structure and ground state.", "The crystal lies 15 meV per atom above another structure of this formula, one built by analogy with a form of CsTh₂Te₆, in space group Amm2.", "The magnetic order is undecided, since the lowest states are too close to rank with confidence."]}, "run_times": {"this_calculation": ["r²SCAN single point with force-theorem magnetic anisotropy, stopped by an error (9 atoms, 200 k-points, spin-polarised): 60 s on 16 vCPUs (Intel Xeon)."]}}